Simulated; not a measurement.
{"formula": "Ba2NdMoO6", "space_group": "C2/m", "property": "refractive index and optical absorption", "method": {"name": "r²SCAN+U by independent particles, moved to HSE06's gap, without excitons, local fields, phonons or spin–orbit coupling", "program": "our DFT code", "known_error": "We have no test on magnets or with 4f electrons held in the core, and in our tests on 54 other crystals with direct gaps over 1.2 eV, it missed the refractive index measured below the gap by 3% on average."}, "notes": ["In a magnet one shift for all transitions is crude, and those within an ion's own shell, which colour many such crystals, are missing. The 4f electrons of Nd are held in the core, so every transition from or to them is missing, and the real crystal can absorb light below these onsets.", "The onsets share the error of HSE06's gap. In our one test on a magnet of a 4d or 5d metal HSE06's gap was about 2 eV wider than the measured one, and in 44 magnetic insulators of 3d metals it missed by 0.7 eV on average.", "The remaining notes are on the crystal's structure and ground state.", "A measured crystal that otherwise matches it is reported with a distortion to a lower symmetry, which the calculated one lacks.", "Nd is calculated as trivalent, with its 4f electrons held in the core, so their moment and levels are left out. Its PAW file is pslibrary's, regenerated with an added f projector that was set by agreement with VASP.", "The gap in r²SCAN+U may be too narrow, but a U on Mo or W can also open a gap in a crystal that is really a metal.", "r²SCAN+U can choose the wrong magnetic order, or give one to a crystal that really has none.", "A U can give moments to a compound with one d electron that really has none, as it does the metal SrVO₃, and VO₂, whose ions really pair.", "With a U, an order of the d orbitals can distort a crystal far more than it really does."], "caution": "Some of these results are doubtful; see the notes after them.", "structure": {"cell": {"a": 8.408, "b": 8.701, "c": 5.994, "beta": 134.44}, "sites": [["Ba", "4g", 0, 0.2523, 0], ["Nd", "2c", 0, 0, 0.5], ["Mo", "2d", 0, 0.5, 0.5], ["O", "4h", 0, 0.2675, 0.5], ["O", "4i", 0.2328, 0, 0.4121], ["O", "4i", 0.3131, 0, 0.037]], "relaxed_in": "r²SCAN+U (U = 2.7 eV on Mo)", "starting_structure": "a calculated one from the Materials Project"}, "values": {"refractive_index_at_long_wavelengths": 2.21, "electronic_permittivity": 4.87, "refractive_index_at_589_nm": 2.28, "refractive_index_at_589_nm_by_polarisation": {"along c": 2.26, "along b": 2.27, "perpendicular to the bc plane": 2.31}, "birefringence_at_long_wavelengths": 0.053, "birefringence_at_589_nm": 0.055, "abbe_number": null, "onset_of_direct_absorption_at_1_per_μm_eV": 3.06, "onset_above_band_gap_eV": 1.8, "onset_of_direct_absorption_at_10_per_μm_eV": 3.1, "direct_absorption_at_589_nm_per_μm": 0.6, "efficiency_of_an_ideal_solar_cell_0.5_μm_thick_by_direct_absorption_percent": 13.1}, "ground_state": {"method": "r²SCAN+U", "program": "our DFT code", "energy_above_hull_meV_per_atom": 5, "magnetic_order_without_4f_moments": "antiferromagnetic"}, "notes_on_the_results": {"notes": ["Every transition is moved up by 0.29 eV, which makes the least direct gap 1.31 eV, as in HSE06. The band gap in HSE06 is 1.26 eV, and without phonons nothing is absorbed between the two.", "The transition across r²SCAN+U's least direct gap is forbidden or nearly so: its Kane energy 2|p|²/m is under 0.01 eV. The first transition at that point whose mean Kane energy is 1 eV or more lies 2.62 eV higher.", "Direct absorption that is under 1 per μm, but can still matter in a thick piece, begins at the least direct gap of 1.31 eV.", "Some polarisation reaches 1 per μm at 1.56 eV, and each has done so by 2.60 eV. But they don't all reach it at once until 3.17 eV.", "Up to 8 eV, the mean ε₂, smoothed by 0.1 eV, has peaks of 0.20 at 1.7 eV, 1.3 at 3.2 eV and 4.6 at 5.0 eV.", "Light of 589 nm lies above the direct gap, so the index there is the real part of a complex one, which we haven't tested and which can change fast with the wavelength. The mean index rises by 0.0977 from 656 to 486 nm, for an Abbe number of 13.1, which doesn't count, since the crystal absorbs at or near those wavelengths.", "Sunlight (AM1.5G) offers 37.2 mA/cm² above the band gap of 1.26 eV, of which a film 500 nm thick on a mirror, with no reflection at its front, absorbs 15.2 by direct transitions. With only the radiative loss of a perfect absorber with that gap, a film's efficiency would be 13.1%.", "HSE06 can hold up moments and open a false gap in a compound of a 4d or 5d metal that is really a metal, as many ruthenates and molybdates are.", "The remaining notes are on the crystal's structure and ground state.", "The crystal's relaxation began in space group I4/m with 10 atoms in the primitive cell, and didn't keep that symmetry."]}, "run_times": {"this_property": ["Our DFT code, HSE06 single point with band energies, 2 runs (20 atoms, 30 k-points, bands at 4 k-points, spin-polarised): 7.3 to 7.4 min each on 16 vCPUs (AMD EPYC).", "Our DFT code, PBEsol+U single point, 2 runs (20 atoms, 8 k-points, spin-polarised): 12 to 16 s each on 4 vCPUs (AMD EPYC).", "Our DFT code, PBEsol+U search for the lowest filling of the orbitals (20 atoms, 8 k-points, spin-polarised, light settings): 85 s on 4 vCPUs (AMD EPYC).", "Our DFT code, r²SCAN+U single point with independent-particle optics (20 atoms, 147 k-points, 186 bands, k·p interpolation between the k-points, spin-polarised): 2.0 min on 16 vCPUs (AMD EPYC).", "Our DFT code, r²SCAN+U single point with independent-particle optics (20 atoms, 147 k-points, 1 k-point for the optics, 67 empty bands, spin-polarised): 62 s on 16 vCPUs (AMD EPYC).", "Together these used 4.8 vCPU-hours."]}}